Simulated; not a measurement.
{"formula": "Sr10Cu5WMo4O30", "space_group": "C2/m", "property": "effective masses", "method": {"name": "r²SCAN without spin–orbit coupling or phonons, as the bare bands' conductivity masses, averaged over each edge's carriers at 300 K", "program": "The DFT code and BoltzTraP2 26.3.1", "known_error": "We have no test on magnets, whose masses depend strongly on the functional."}, "notes": ["A carrier's mass is the harmonic mean over directions.", "The distance to the next band is the least at one k-point, among the states within 0.1 eV of the edge.", "The moments are held in their order, which a real crystal may have lost at 300 K. Another order, even of nearly the same energy, can halve or double a heavy mass.", "Values are capped at 50 mₑ. A heavier mass is only rough, and the interpolation's noise can make it far too light.", "The calculated cell is nearly 10 copies of a smaller one. That folds the bands, so the next band can be the same one, brought from another wavevector.", "The remaining notes are on the crystal's structure and ground state.", "r²SCAN can choose the wrong magnetic order, or give one to a crystal that really has none."], "caution": "Some of these results are doubtful; see the notes after them.", "values": {"electron_mass_mₑ": 2.0, "electron_masses_by_direction_mₑ": {"at 12° from the normal to the bc plane": 0.84, "at 12° from c": 3.2, "along b": "over 50"}, "electron_density_of_states_mass_mₑ": 5.2, "effective_density_of_conduction_states_at_300_K_per_cm3": 3e+20, "distance_to_the_next_conduction_band_of_its_spin_eV": 0.02, "hole_mass_mₑ": 1.7, "hole_masses_by_direction_mₑ": {"along b": 0.69, "along a": 7.1, "normal to the ab plane": 8.4}, "hole_density_of_states_mass_mₑ": 5.7, "effective_density_of_valence_states_at_300_K_per_cm3": 3.4e+20, "distance_to_the_next_valence_band_of_its_spin_eV": 0.0}, "structure": {"cell": {"a": 7.61, "b": 8.522, "c": 19.402, "beta": 101.3}, "sites": [["Sr", "4g", 0, 0.25, 0], ["Sr", "8j", 0.0999, 0.25, 0.1998], ["Sr", "8j", 0.1997, 0.2499, 0.3994], ["Cu", "2c", 0, 0, 0.5], ["Cu", "4i", 0.2, 0, 0.9001], ["Cu", "4i", 0.3998, 0, 0.2997], ["W", "2d", 0, 0.5, 0.5], ["Mo", "4i", 0.1002, 0, 0.7001], ["Mo", "4i", 0.3, 0, 0.0999], ["O", "4h", 0, 0.275, 0.5], ["O", "4i", 0.0434, 0, 0.0814], ["O", "4i", 0.0968, 0, 0.6013], ["O", "4i", 0.1034, 0, 0.7991], ["O", "4i", 0.1564, 0, 0.3183], ["O", "4i", 0.2434, 0, 0.4812], ["O", "4i", 0.2968, 0, 0.001], ["O", "4i", 0.3031, 0, 0.1988], ["O", "4i", 0.3567, 0, 0.7187], ["O", "4i", 0.4435, 0, 0.8816], ["O", "4i", 0.4972, 0, 0.401], ["O", "8j", 0.1001, 0.2249, 0.7002], ["O", "8j", 0.2001, 0.2751, 0.9001]], "relaxed_in": "r²SCAN", "starting_structure": "a calculated one from the Materials Project"}, "ground_state": {"method": "r²SCAN", "program": "dft", "energy_above_hull_meV_per_atom": 39, "magnetic_order": "antiferromagnetic"}, "notes_on_the_results": {"notes": ["Electrons: 0.84 mₑ at 12° from the normal to the bc plane, 3.22 at 12° from c and 160 along b, with a harmonic mean of 1.98. Their density-of-states mass, with all bands and valleys, is 5.19 mₑ. At the edge's own wavevector, the next band of its spin lies 0.16 eV higher. Among the states within 0.1 eV of the edge, that vertical distance falls to about 0.02 eV.", "The gap of these bands, 1.05 eV, is well under HSE06's, 3.25, but HSE06 can overstate the gaps of such compounds, so either may be the nearer.", "The remaining notes are on the crystal's structure and ground state.", "Without a U, the gap in r²SCAN of a compound with moments on an open d shell can be several times too narrow."]}, "run_times": {"this_property": ["r²SCAN single point with band energies, 13 runs (100 atoms, 36 k-points, spin-polarised): from 2.4 min (bands at 26 k-points) to 14 min (bands at 108 k-points) on 16 vCPUs, summing to 2.0 h.", "BoltzTraP2, band interpolation and Boltzmann transport (100 atoms, 26 bands, 557 irreducible k-points): 21 s on 4 vCPUs (AMD EPYC).", "Together these used 31 vCPU-hours."]}}